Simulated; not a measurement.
{"formula": "AgMoSbO6", "space_group": "P-31c", "property": "Mössbauer parameters", "of": {"nucleus": "121Sb"}, "method": {"name": "r²SCAN", "program": "dft", "known_error": "In our tests its isomer shifts missed 16 measured ones by 0.5 mm/s on average, and its quadrupole couplings missed 83 measured ones of various elements, three of them Sb's, by 10% in the median."}, "notes": ["The parameters are for atoms at rest. Velocities are for the γ ray of 37.13 keV. The coupling is eQVzz, for the ground level's tabulated quadrupole moment Q of −543 mb (Stone, IAEA, INDC(NDS)-0833, 2021).", "The isomer shift is against InSb, from the density at the nucleus by a straight line that is fitted to the measured shifts of 16 sites. In our tests that line put InSb itself at +0.47 mm/s, and not at zero. How well it ranks similar crystals hasn't been tested.", "Spin–orbit coupling is left out, which can move the gradients at and beside Sb. In our tests it moved some heavy elements' by next to nothing, and Bi's in Bi₂Se₃ by over half.", "The remaining notes are on the crystal's structure and ground state.", "r²SCAN puts Cu's and Ag's filled d levels too high, so such a compound's gap is typically 0.8 to 1.5 eV too narrow, and can close."], "values": {"sites": {"Sb": {"isomer_shift_mm_per_s": 7.53, "quadrupole_coupling_mm_per_s": -0.73, "Vzz_1e21_V_per_m2": 1.67, "asymmetry": 0, "Vzz_axis": "along c"}}}, "structure": {"cell": {"a": 5.264, "c": 9.94}, "sites": [["Ag", "2b", 0, 0, 0], ["Mo", "2c", "1/3", "2/3", 0.25], ["Sb", "2d", "2/3", "1/3", 0.25], ["O", "12i", 0.0086, 0.388, 0.1418]], "relaxed_in": "r²SCAN", "starting_structure": "a calculated one from the Alexandria database"}, "ground_state": {"method": "r²SCAN", "program": "dft", "energy_above_hull_meV_per_atom": 115, "magnetic_order": "none"}, "notes_on_the_results": {"notes": ["By Löwdin's projections, Sb's valence shell holds 1.01 s and 1.71 p electrons, of which the p orbital along the axis of Vzz holds 0.56 electrons, and the two across it 0.58 each on average. These counts move charge from anions to cations, so they compare only between sites with like neighbours, and to about 0.03 electron. In our tests an imbalance of under 0.2 electron followed the gradient poorly. In a few test crystals an s electron was worth about −19 mm/s of shift, and a p electron +1."]}, "run_times": {"this_property": ["r²SCAN single point with electric field gradients (18 atoms, 196 k-points): 13 s on 4 vCPUs (AMD EPYC).", "r²SCAN single point (18 atoms, 196 k-points): 19 s on 4 vCPUs (AMD EPYC).", "Together these used 2.1 vCPU-minutes."]}}